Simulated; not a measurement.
{"formula": "Ba3Ag3Au", "space_group": "C2/m", "property": "electric field gradients and quadrupole couplings", "method": {"name": "r²SCAN", "program": "dft", "known_error": "These runs use's own PAW data, which differ from the ground state's."}, "notes": ["The gradients are for atoms at rest. Vzz is the tensor's principal value of largest size. A coupling is the size of eQVzz/h, for the isotope's tabulated quadrupole moment Q (Stone, IAEA, INDC(NDS)-0833, 2021). A site's number counts its element's sites in the structure's order.", "Spin–orbit coupling is left out, which can move the gradients at and beside Au. In our tests it moved some heavy elements' by next to nothing, and Bi's in Bi₂Se₃ by over half."], "caution": "Some of these results are doubtful; see the notes after them.", "values": {"sites": {"Ba1": {"Vzz_1e21_V_per_m2": 4.19, "asymmetry": 0.22, "isotope": "137Ba", "quadrupole_coupling_size_MHz": 23.9, "highest_NQR_line_MHz": 12.1}, "Ba2": {"Vzz_1e21_V_per_m2": 2.36, "asymmetry": 0.7, "isotope": "137Ba", "quadrupole_coupling_size_MHz": 13.5, "highest_NQR_line_MHz": 7.26}, "Ba3": {"Vzz_1e21_V_per_m2": 2.77, "asymmetry": 0.63, "isotope": "137Ba", "quadrupole_coupling_size_MHz": 15.8, "highest_NQR_line_MHz": 8.41}, "Ag1": {"Vzz_1e21_V_per_m2": 10.3, "asymmetry": 0.18}, "Ag2": {"Vzz_1e21_V_per_m2": -6.27, "asymmetry": 0.81}, "Ag3": {"Vzz_1e21_V_per_m2": -4.87, "asymmetry": 0.88}, "Au": {"Vzz_1e21_V_per_m2": 22.8, "asymmetry": 0.18, "Vzz_axis": "at 88° to its shortest bond (to Ag)", "isotope": "197Au", "quadrupole_coupling_size_MHz": 301, "highest_NQR_line_MHz": 151}}}, "structure": {"cell": {"a": 12.172, "b": 4.745, "c": 17.22, "beta": 110.26}, "sites": [["Ba", "4i", 0.0265, 0, 0.2665], ["Ba", "4i", 0.1765, 0, 0.5779], ["Ba", "4i", 0.3249, 0, 0.9043], ["Ag", "4i", 0.0577, 0, 0.9438], ["Ag", "4i", 0.3216, 0, 0.2682], ["Ag", "4i", 0.4719, 0, 0.5771], ["Au", "4i", 0.3936, 0, 0.1258]], "relaxed_in": "r²SCAN", "starting_structure": "a calculated one from the Alexandria database"}, "ground_state": {"method": "r²SCAN", "program": "dft", "energy_above_hull_meV_per_atom": 26, "magnetic_order": "none"}, "notes_on_the_results": {"notes": ["By Löwdin's projections in the DFT code, Au's d orbitals hold 9.75 electrons, and dxy + dx²−y² − (dxz + dyz)/2 − dz² is 0.00, with z along the axis of Vzz. These counts move charge from anions to cations, so they compare only between sites with like neighbours, and to about 0.03 electron. A positive imbalance makes Vzz more positive, but uneven p orbitals, which aren't counted, often outweigh it.", "The gradient at Au is less sure than the known error says. Those of linear gold(I) were 11 to 38% too small, and those of square-planar gold(III) up to 1.9 mm/s off, most of all where the measured one is near zero.", "At Ba1, Ba2, Ba3, Ag1, Ag2 and Ag3, a coarser mesh of k-points may change the gradient by up to a quarter, or by 0.04 × 10²¹ V/m² where it is small.", "Where the asymmetry is near 1, Vzz's sign and axis say little."]}, "run_times": {"this_property": ["r²SCAN single point with electric field gradients (14 atoms, 432 k-points): 82 s on 16 vCPUs (Intel Xeon).", "r²SCAN single point with electric field gradients on a coarser k-mesh as a check (14 atoms, 225 k-points): 95 s on 4 vCPUs (Intel Xeon).", "r²SCAN single point (14 atoms, 225 k-points): 37 s on 16 vCPUs (AMD EPYC).", "Together these used 38 vCPU-minutes."]}}